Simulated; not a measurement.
{"formula": "YSc5Al6", "space_group": "Immm", "property": "orbital make-up of the electronic states", "method": {"name": "r²SCAN, with Löwdin's projections of the states", "program": "our DFT code", "known_error": "In our tests on 61 crystals, our DFT code and VASP agreed within 0.05 eV on a centre and 1 point on a share nine times in ten, but another choice of orbitals often changes a share by 10 to 60% of itself, and typically moves a centre by 0.1 eV, or by 0.3 for an early metal's d and 0.7 for a metal's p."}, "notes": ["Our DFT code projects the states on free atoms' orbitals, made orthogonal by Löwdin's method, and our own script averages over energy, so counts and shares are approximate.", "A shell's centre is the mean energy of the middle 80% of its filled states, over all its element's atoms, and its marks are the means around their 10% and 90% points. Its count includes its share of the bonds, so a formally empty shell has one too.", "Energies are from the Fermi level, and states are counted down to −17 eV. A shell may have gaps between its marks, so its centre is a mean and needn't be a level. Weight in a distant band can pull a mark far out, and the centre too.", "Densities of states are of both spins, and are converged to about 5%, except beside narrow peaks and in dips. Those at the Fermi level are averaged over about 0.1 eV, so beside a steep edge they take in its tail.", "The rest of the states lies in shells that aren't named, such as most elements' outer s, or in no orbital, as between the atoms. Most metals' empty p shells aren't projected on, so their neighbours' counts and shares take in part of that weight.", "The d shells of Y and Sc are wide enough to take in part of the neighbours' states, so their weight in the filled states and at the Fermi level can be too high."], "values": {"filled_shells": {"Y 4d": {"electrons_per_atom": 2.5, "centre_eV": -2.3, "lower_mark_eV": -5.4, "upper_mark_eV": -0.5}, "Sc 3d": {"electrons_per_atom": 2.0, "centre_eV": -1.88, "lower_mark_eV": -4.9, "upper_mark_eV": -0.4}, "Al 3p": {"electrons_per_atom": 2.3, "centre_eV": -2.68, "lower_mark_eV": -5.8, "upper_mark_eV": -1.0}}, "states_at_the_fermi_level_per_eV_per_atom": 0.35, "mean_states_per_eV_per_atom_in_ranges_from_the_fermi_level": {"−1.5 to 0 eV": 0.48, "−0.3 to 0 eV": 0.36, "0 to 0.3 eV": 0.42, "0 to 1.5 eV": 1.07}, "shares_at_the_fermi_level_percent": {"Sc 3d": 62, "Al 3p": 14, "Y 4d": 10, "the rest": 14}, "states_at_the_fermi_level_per_eV_per_atom_of_its_element": {"Y 4d": 0.44, "Sc 3d": 0.52, "Al 3p": 0.097}}, "structure": {"cell": {"a": 4.825, "b": 6.809, "c": 14.48}, "sites": [["Y", "2a", 0, 0, 0], ["Sc", "2d", 0.5, 0, 0.5], ["Sc", "4i", 0, 0, 0.3309], ["Sc", "4j", 0.5, 0, 0.1628], ["Al", "4h", 0, 0.2316, 0.5], ["Al", "8l", 0, 0.2594, 0.1708]], "relaxed_in": "r²SCAN", "starting_structure": "a calculated one from the Alexandria database"}, "ground_state": {"method": "r²SCAN", "program": "our DFT code", "energy_above_hull_meV_per_atom": 27, "magnetic_order": "none"}, "notes_on_the_results": {"notes": ["Within 1.5 eV of the Fermi level the density of states, per eV and atom and averaged over about 0.1 eV, is highest (1.49) at +1.10 eV. Within 1.5 eV of the Fermi level it is lowest (0.32) at +0.05 eV."]}, "run_times": {"this_property": ["Our DFT code, r²SCAN single point with density of states (12 atoms, 8×8×8 k-mesh, 14×14×14 k-mesh for the density of states): 58 s on 16 vCPUs (Intel Xeon)."]}}